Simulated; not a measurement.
{"formula": "K4P21I", "space_group": "Cmcm", "property": "Bader charges", "method": {"name": "r²SCAN+rVV10, with Bader's analysis of the density", "program": "our DFT code", "known_error": "In our tests on over 100 crystals, our DFT code's and VASP's mean charges of an element differed by 0.01 e in the median, and by about 0.3 e at most, in perchlorates, where our DFT code's match a calculation with all the electrons."}, "notes": ["Sites are numbered by element in the order of the structure's list, and are given only where an element's atoms differ by 0.05 e or more.", "A Bader charge is not an oxidation state: in a salt it's usually smaller, and in an alloy it also counts how the atoms share the space.", "Our own script averages the atoms' charges, and gives any maximum of the density on a bond between two like atoms of a non-metal or metalloid to those atoms.", "The values leave out spin–orbit coupling.", "The remaining notes are on the crystal's structure and ground state.", "The gap in r²SCAN+rVV10 is typically 20 to 30% too narrow, by our tests."], "structure": {"cell": {"a": 21.839, "b": 12.762, "c": 9.739}, "sites": [["K", "8e", 0.1209, 0, 0], ["K", "8g", 0.0866, 0.3347, 0.25], ["P", "4c", 0, 0.5352, 0.25], ["P", "8f", 0, 0.3543, 0.5843], ["P", "8g", 0.1749, 0.5495, 0.25], ["P", "8g", 0.2193, 0.2261, 0.25], ["P", "8g", 0.227, 0.0582, 0.25], ["P", "16h", 0.0745, 0.2423, 0.6337], ["P", "16h", 0.1509, 0.3433, 0.5743], ["P", "16h", 0.2208, 0.2172, 0.583], ["I", "4c", 0, 0.0939, 0.25]], "relaxed_in": "r²SCAN+rVV10", "starting_structure": "a measured one from the Crystallography Open Database"}, "values": {"mean_charges_e": {"K": 0.83, "P": -0.12, "I": -0.83}, "charges_of_unlike_sites_e": {"P1": -0.29, "P2": -0.1, "P3": -0.05, "P4": -0.15, "P5": -0.26, "P6": -0.12, "P7": -0.1, "P8": -0.05}, "mean_basin_volumes_Å3": {"K": 23.0, "P": 24.8, "I": 66.5}}, "ground_state": {"method": "r²SCAN+rVV10", "program": "our DFT code", "energy_above_hull_meV_per_atom": 0, "magnetic_order": "none"}, "run_times": {"this_property": ["Our DFT code, r²SCAN+rVV10 single point with Bader charges (52 atoms, 36 k-points): 55 s on 16 vCPUs (AMD EPYC)."]}}